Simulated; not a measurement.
{"formula": "Y2Ir3AuGa4", "space_group": "P-4m2", "property": "Bader charges", "method": {"name": "r²SCAN, with Bader's analysis of the density", "program": "our DFT code", "known_error": "In our tests on over 100 crystals, our DFT code's and VASP's mean charges of an element differed by 0.01 e in the median, and by about 0.3 e at most, in perchlorates, where our DFT code's match a calculation with all the electrons."}, "notes": ["Sites are numbered by element in the order of the structure's list, and are given only where an element's atoms differ by 0.05 e or more.", "A Bader charge is not an oxidation state: in a salt it's usually smaller, and in an alloy it also counts how the atoms share the space.", "Our own script averages the atoms' charges, and gives any maximum of the density on a bond between two like atoms of a non-metal or metalloid to those atoms.", "Electrons between the atoms, as in an electride, count as an atom's unless the density has a maximum there.", "The values leave out spin–orbit coupling."], "values": {"mean_charges_e": {"Y": 1.84, "Ir": -1.48, "Au": -0.8, "Ga": 0.39}, "charges_of_unlike_sites_e": {"Ir1": -0.96, "Ir2": -1.75, "Ga1": 0.46, "Ga2": 0.46, "Ga3": 0.32}, "mean_basin_volumes_Å3": {"Y": 15.4, "Ir": 24.6, "Au": 21.6, "Ga": 13.8}}, "structure": {"cell": {"a": 4.087, "c": 10.871}, "sites": [["Y", "2g", 0, 0.5, 0.2588], ["Ir", "1a", 0, 0, 0], ["Ir", "2g", 0, 0.5, 0.6368], ["Au", "1b", 0.5, 0.5, 0], ["Ga", "1c", 0.5, 0.5, 0.5], ["Ga", "1d", 0, 0, 0.5], ["Ga", "2g", 0, 0.5, 0.862]], "relaxed_in": "r²SCAN", "starting_structure": "a calculated one from the Alexandria database"}, "ground_state": {"method": "r²SCAN", "program": "our DFT code", "energy_above_hull_meV_per_atom": 68, "magnetic_order": "none"}, "run_times": {"this_property": ["Our DFT code, r²SCAN single point with Bader charges (10 atoms, 486 k-points): 46 s on 4 vCPUs (Intel Xeon)."]}}